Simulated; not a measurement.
{"material": "amorphous Si₀.₇Y₀.₃O₁.₈₅ on 4H-SiC", "family": "amorphous insulators on GaN and silicon carbide", "design": {"channel": "4H-SiC", "host": "Si", "guest": "Y", "share": 0.3, "nitrogen": 0}, "what": "one periodic stack of amorphous Si₀.₇Y₀.₃O₁.₈₅ and 4H-SiC(0001), with two interfaces", "formula": "Y10C120H24O75Si144", "method": "Quenched from the melt with the learned potential PET-MAD, and partly relaxed in r²SCAN with the channel's inner planes held. The barriers use this stack's line-up, HSE06 edges for the channel, and dielectric-dependent PBE0 edges for the vibrating glass. The channel is two mirrored halves, whose backs are capped with hydrogen and face each other across a gap.", "check_against_measurements": {"summary": "Barriers for holes were compared with 18 photoemission values from three groups, mostly of simple oxides on GaN. A change of insulator within one group's values was 0.63 eV off, against 1.03 eV for predicting no change, but among the metal oxides alone it was hardly better than predicting no change. Barriers for electrons failed the same check (1.6 eV off, no better than no change), and oxynitrides, the interface's own dipole and the other properties are unchecked.", "properties": {"barrier for holes": {"bar": "missed, with an error in a change of 0.63 eV, where 0.5 was allowed and predicting no change gives 1.03", "least_change_taken_as_resolved": "0.65 eV"}}, "failed": {"barrier for electrons": "an error in a change of 1.63 eV, against a bar of 0.50 and 1.60 for predicting no change"}}, "known_limit": "Against 12 measured cases on GaN and SiC, ten of this method's conduction edges were within about 0.8 eV, as often high as low. MgO's was about 3 eV too low, and that of an oxide of Al and Ti 1.5 eV too high. So a change in the barrier for electrons between insulators was no better than predicting none.", "caveats": ["By our own rule, a cell is partly crystallised if its cations' strongest Bragg peak is over half a perfect crystal's. Glassy ones have 0.15 to 0.4 of it, and some lie between.", "The hybrid's gaps of these glasses can miss those of real films by about 2 eV either way. Silica's is 9.9 eV against a measured 8.9 (Afanas'ev and Stesmans, 2000), and MgO's barriers on GaN are 2.3 eV for holes and 0.1 for electrons, against a measured 1.2 and 2.8 (Supardan and colleagues, 2019)."], "against_photoemission": "This very pair wasn't compared. In the check's SiO₂ on 4H-SiC, the insulator's conduction edge over the channel's valence edge is 0.13 eV above one group's measured value, and the barrier for holes is 0.88 eV above one group's measured value. This design may miss by another amount.", "quench_ps": 13.8, "partly_crystallised": false, "strongest_bragg_peak_of_the_cations": 0.252, "barriers_ev": {"electrons": 1.911, "holes": 2.762}, "r2scan_gap_at_one_k_point_ev": 3.095, "largest_force_left_ev_angstrom": 0.115, "structure_from_learned_potential": {"lattice_angstrom": [[9.228, 5.328, 0.0], [-9.228, 5.328, 0.0], [0.0, 0.0, 44.759]], "sites_fractional": [["Si", 0.0106, 0.5025, 0.611], ["Si", 0.1707, 0.842, 0.6104], ["Si", 0.0024, 0.0047, 0.6143], ["Si", 0.1619, 0.3305, 0.6131], ["Si", 0.3354, 0.6783, 0.611], ["Si", 0.3344, 0.1724, 0.6108], ["Si", 0.4944, 0.5079, 0.6152], ["Si", 0.6749, 0.8433, 0.6128], ["Si", 0.5014, 0.0069, 0.6123], ["Si", 0.6675, 0.3392, 0.6117], ["Si", 0.8389, 0.6663, 0.6131], ["Si", 0.8346, 0.1732, 0.6124], ["C", 0.1688, 0.6744, 0.5971], ["C", 0.3363, 0.0056, 0.5968], ["C", 0.1673, 0.168, 0.598], ["C", 0.3305, 0.5052, 0.5995], ["C", 0.5055, 0.8408, 0.5988], ["C", 0.5006, 0.3425, 0.5993], ["C", 0.6693, 0.669, 0.6008], ["C", 0.8384, 0.0066, 0.5983], ["C", 0.6656, 0.1713, 0.5984], ["C", 0.8391, 0.502, 0.5986], ["C", 0.0, 0.8356, 0.5991], ["C", 0.0014, 0.3355, 0.597], ["Si", 0.1668, 0.6677, 0.5553], ["Si", 0.3339, 0.0009, 0.5553], ["Si", 0.166, 0.1666, 0.5561], ["Si", 0.3327, 0.5005, 0.5567], ["Si", 0.5013, 0.835, 0.5561], ["Si", 0.4997, 0.3354, 0.5564], ["Si", 0.667, 0.6667, 0.557], ["Si", 0.8347, 0.0014, 0.5564], ["Si", 0.6662, 0.1673, 0.5561], ["Si", 0.8345, 0.5002, 0.556], ["Si", 0.9995, 0.8336, 0.5563], ["Si", 0.0002, 0.3333, 0.5557], ["C", 0.1667, 0.5, 0.5421], ["C", 0.3333, 0.8333, 0.5421], ["C", 0.1667, 1.0, 0.5421], ["C", 0.3333, 0.3333, 0.5421], ["C", 0.5, 0.6667, 0.5421], ["C", 0.5, 0.1667, 0.5421], ["C", 0.6667, 0.5, 0.5421], ["C", 0.8333, 0.8333, 0.5421], ["C", 0.6667, 1.0, 0.5421], ["C", 0.8333, 0.3333, 0.5421], ["C", 0.0, 0.6667, 0.5421], ["C", 0.0, 0.1667, 0.5421], ["Si", 0.1667, 0.5, 0.4998], ["Si", 0.3333, 0.8333, 0.4998], ["Si", 0.1667, 1.0, 0.4998], ["Si", 0.3333, 0.3333, 0.4998], ["Si", 0.5, 0.6667, 0.4998], ["Si", 0.5, 0.1667, 0.4998], ["Si", 0.6667, 0.5, 0.4998], ["Si", 0.8333, 0.8333, 0.4998], ["Si", 0.6667, 1.0, 0.4998], ["Si", 0.8333, 0.3333, 0.4998], ["Si", 0.0, 0.6667, 0.4998], ["Si", 0.0, 0.1667, 0.4998], ["C", 0.1667, 0.6667, 0.4857], ["C", 0.3333, 0.0, 0.4857], ["C", 0.1667, 0.1667, 0.4857], ["C", 0.3333, 0.5, 0.4857], ["C", 0.5, 0.8333, 0.4857], ["C", 0.5, 0.3333, 0.4857], ["C", 0.6667, 0.6667, 0.4857], ["C", 0.8333, 0.0, 0.4857], ["C", 0.6667, 0.1667, 0.4857], ["C", 0.8333, 0.5, 0.4857], ["C", 0.0, 0.8333, 0.4857], ["C", 0.0, 0.3333, 0.4857], ["Si", 0.1667, 0.6667, 0.4435], ["Si", 0.3333, 0.0, 0.4435], ["Si", 0.1667, 0.1667, 0.4435], ["Si", 0.3333, 0.5, 0.4435], ["Si", 0.5, 0.8333, 0.4435], ["Si", 0.5, 0.3333, 0.4435], ["Si", 0.6667, 0.6667, 0.4435], ["Si", 0.8333, 0.0, 0.4435], ["Si", 0.6667, 0.1667, 0.4435], ["Si", 0.8333, 0.5, 0.4435], ["Si", 0.0, 0.8333, 0.4435], ["Si", 0.0, 0.3333, 0.4435], ["C", 1.0, 0.5, 0.4296], ["C", 0.1667, 0.8333, 0.4296], ["C", 0.0, 0.0, 0.4296], ["C", 0.1667, 0.3333, 0.4296], ["C", 0.3333, 0.6667, 0.4296], ["C", 0.3333, 0.1667, 0.4296], ["C", 0.5, 0.5, 0.4296], ["C", 0.6667, 0.8333, 0.4296], ["C", 0.5, 1.0, 0.4296], ["C", 0.6667, 0.3333, 0.4296], ["C", 0.8333, 0.6667, 0.4296], ["C", 0.8333, 0.1667, 0.4296], ["Si", 1.0, 0.5, 0.3873], ["Si", 0.1667, 0.8333, 0.3873], ["Si", 0.0, 0.0, 0.3873], ["Si", 0.1667, 0.3333, 0.3873], ["Si", 0.3333, 0.6667, 0.3873], ["Si", 0.3333, 0.1667, 0.3873], ["Si", 0.5, 0.5, 0.3873], ["Si", 0.6667, 0.8333, 0.3873], ["Si", 0.5, 1.0, 0.3873], ["Si", 0.6667, 0.3333, 0.3873], ["Si", 0.8333, 0.6667, 0.3873], ["Si", 0.8333, 0.1667, 0.3873], ["C", 0.1667, 0.6667, 0.3732], ["C", 0.3333, 0.0, 0.3732], ["C", 0.1667, 0.1667, 0.3732], ["C", 0.3333, 0.5, 0.3732], ["C", 0.5, 0.8333, 0.3732], ["C", 0.5, 0.3333, 0.3732], ["C", 0.6667, 0.6667, 0.3732], ["C", 0.8333, 0.0, 0.3732], ["C", 0.6667, 0.1667, 0.3732], ["C", 0.8333, 0.5, 0.3732], ["C", 0.0, 0.8333, 0.3732], ["C", 0.0, 0.3333, 0.3732], ["H", 0.1667, 0.6667, 0.3493], ["H", 0.3333, 0.0, 0.3493], ["H", 0.1667, 0.1667, 0.3493], ["H", 0.3333, 0.5, 0.3493], ["H", 0.5, 0.8333, 0.3493], ["H", 0.5, 0.3333, 0.3493], ["H", 0.6667, 0.6667, 0.3493], ["H", 0.8333, 0.0, 0.3493], ["H", 0.6667, 0.1667, 0.3493], ["H", 0.8333, 0.5, 0.3493], ["H", 0.0, 0.8333, 0.3493], ["H", 0.0, 0.3333, 0.3493], ["Si", 0.003, 0.5055, 0.9984], ["Si", 0.1663, 0.8329, 0.9979], ["Si", 0.0105, 0.0012, 0.0003], ["Si", 0.161, 0.3272, 0.9989], ["Si", 0.3353, 0.6653, 0.9987], ["Si", 0.338, 0.1686, 0.0015], ["Si", 0.4984, 0.4966, 0.001], ["Si", 0.6758, 0.8327, 0.9993], ["Si", 0.5068, 0.9988, 0.9977], ["Si", 0.667, 0.3335, 0.0039], ["Si", 0.8307, 0.6616, 0.0016], ["Si", 0.8357, 0.174, 0.0003], ["C", 0.1695, 0.6696, 0.013], ["C", 0.3361, 0.9984, 0.0123], ["C", 0.1707, 0.168, 0.0147], ["C", 0.3305, 0.4956, 0.013], ["C", 0.506, 0.8322, 0.0126], ["C", 0.5011, 0.3339, 0.0165], ["C", 0.6657, 0.6647, 0.0145], ["C", 0.8398, 0.0044, 0.0123], ["C", 0.6677, 0.166, 0.0146], ["C", 0.836, 0.4996, 0.0149], ["C", 0.9997, 0.8303, 0.014], ["C", 0.0019, 0.3375, 0.0139], ["Si", 0.1671, 0.6674, 0.0555], ["Si", 0.3337, 0.999, 0.0555], ["Si", 0.1674, 0.1673, 0.0565], ["Si", 0.3322, 0.4989, 0.0557], ["Si", 0.5011, 0.8331, 0.0554], ["Si", 0.4997, 0.3334, 0.0575], ["Si", 0.666, 0.6665, 0.0566], ["Si", 0.8344, 0.0009, 0.0557], ["Si", 0.6666, 0.1659, 0.0566], ["Si", 0.8345, 0.5003, 0.0568], ["Si", 0.0004, 0.8328, 0.0562], ["Si", 0.0006, 0.3346, 0.056], ["C", 0.1667, 0.5, 0.0702], ["C", 0.3333, 0.8333, 0.0702], ["C", 0.1667, 1.0, 0.0702], ["C", 0.3333, 0.3333, 0.0702], ["C", 0.5, 0.6667, 0.0702], ["C", 0.5, 0.1667, 0.0702], ["C", 0.6667, 0.5, 0.0702], ["C", 0.8333, 0.8333, 0.0702], ["C", 0.6667, 1.0, 0.0702], ["C", 0.8333, 0.3333, 0.0702], ["C", 0.0, 0.6667, 0.0702], ["C", 0.0, 0.1667, 0.0702], ["Si", 0.1667, 0.5, 0.1125], ["Si", 0.3333, 0.8333, 0.1125], ["Si", 0.1667, 1.0, 0.1125], ["Si", 0.3333, 0.3333, 0.1125], ["Si", 0.5, 0.6667, 0.1125], ["Si", 0.5, 0.1667, 0.1125], ["Si", 0.6667, 0.5, 0.1125], ["Si", 0.8333, 0.8333, 0.1125], ["Si", 0.6667, 1.0, 0.1125], ["Si", 0.8333, 0.3333, 0.1125], ["Si", 0.0, 0.6667, 0.1125], ["Si", 0.0, 0.1667, 0.1125], ["C", 0.1667, 0.6667, 0.1266], ["C", 0.3333, 0.0, 0.1266], ["C", 0.1667, 0.1667, 0.1266], ["C", 0.3333, 0.5, 0.1266], ["C", 0.5, 0.8333, 0.1266], ["C", 0.5, 0.3333, 0.1266], ["C", 0.6667, 0.6667, 0.1266], ["C", 0.8333, 0.0, 0.1266], ["C", 0.6667, 0.1667, 0.1266], ["C", 0.8333, 0.5, 0.1266], ["C", 0.0, 0.8333, 0.1266], ["C", 0.0, 0.3333, 0.1266], ["Si", 0.1667, 0.6667, 0.1688], ["Si", 0.3333, 0.0, 0.1688], ["Si", 0.1667, 0.1667, 0.1688], ["Si", 0.3333, 0.5, 0.1688], ["Si", 0.5, 0.8333, 0.1688], ["Si", 0.5, 0.3333, 0.1688], ["Si", 0.6667, 0.6667, 0.1688], ["Si", 0.8333, 0.0, 0.1688], ["Si", 0.6667, 0.1667, 0.1688], ["Si", 0.8333, 0.5, 0.1688], ["Si", 0.0, 0.8333, 0.1688], ["Si", 0.0, 0.3333, 0.1688], ["C", 1.0, 0.5, 0.1827], ["C", 0.1667, 0.8333, 0.1827], ["C", 0.0, 0.0, 0.1827], ["C", 0.1667, 0.3333, 0.1827], ["C", 0.3333, 0.6667, 0.1827], ["C", 0.3333, 0.1667, 0.1827], ["C", 0.5, 0.5, 0.1827], ["C", 0.6667, 0.8333, 0.1827], ["C", 0.5, 1.0, 0.1827], ["C", 0.6667, 0.3333, 0.1827], ["C", 0.8333, 0.6667, 0.1827], ["C", 0.8333, 0.1667, 0.1827], ["Si", 1.0, 0.5, 0.225], ["Si", 0.1667, 0.8333, 0.225], ["Si", 0.0, 0.0, 0.225], ["Si", 0.1667, 0.3333, 0.225], ["Si", 0.3333, 0.6667, 0.225], ["Si", 0.3333, 0.1667, 0.225], ["Si", 0.5, 0.5, 0.225], ["Si", 0.6667, 0.8333, 0.225], ["Si", 0.5, 1.0, 0.225], ["Si", 0.6667, 0.3333, 0.225], ["Si", 0.8333, 0.6667, 0.225], ["Si", 0.8333, 0.1667, 0.225], ["C", 0.1667, 0.6667, 0.2391], ["C", 0.3333, 0.0, 0.2391], ["C", 0.1667, 0.1667, 0.2391], ["C", 0.3333, 0.5, 0.2391], ["C", 0.5, 0.8333, 0.2391], ["C", 0.5, 0.3333, 0.2391], ["C", 0.6667, 0.6667, 0.2391], ["C", 0.8333, 0.0, 0.2391], ["C", 0.6667, 0.1667, 0.2391], ["C", 0.8333, 0.5, 0.2391], ["C", 0.0, 0.8333, 0.2391], ["C", 0.0, 0.3333, 0.2391], ["H", 0.1667, 0.6667, 0.263], ["H", 0.3333, 0.0, 0.263], ["H", 0.1667, 0.1667, 0.263], ["H", 0.3333, 0.5, 0.263], ["H", 0.5, 0.8333, 0.263], ["H", 0.5, 0.3333, 0.263], ["H", 0.6667, 0.6667, 0.263], ["H", 0.8333, 0.0, 0.263], ["H", 0.6667, 0.1667, 0.263], ["H", 0.8333, 0.5, 0.263], ["H", 0.0, 0.8333, 0.263], ["H", 0.0, 0.3333, 0.263], ["O", 0.2569, 0.519, 0.6866], ["Si", 0.0327, 0.7719, 0.8257], ["O", 0.8468, 0.5336, 0.8932], ["O", 0.6504, 0.3371, 0.9672], ["O", 0.6642, 0.8565, 0.8079], ["O", 0.6857, 0.8577, 0.6485], ["Si", 0.6184, 0.7663, 0.7765], ["O", 0.5756, 0.2094, 0.8551], ["O", 0.4607, 0.8332, 0.847], ["O", 0.5353, 0.0035, 0.9623], ["Si", 0.3224, 0.5101, 0.788], ["O", 0.1905, 0.8685, 0.6481], ["O", 0.6706, 0.3609, 0.648], ["Si", 0.4307, 0.4642, 0.8477], ["O", 0.2338, 0.3852, 0.7631], ["O", 0.0454, 0.0064, 0.9648], ["O", 0.7241, 0.113, 0.7658], ["O", 0.7024, 0.166, 0.9001], ["O", 0.8143, 0.8215, 0.6979], ["Si", 0.5573, 0.9933, 0.7617], ["Y", 0.9807, 0.2422, 0.6828], ["O", 0.4913, 0.6023, 0.7797], ["Y", 0.8674, 0.9689, 0.7398], ["Y", 0.9245, 0.3027, 0.7753], ["Si", 0.9851, 0.5287, 0.7159], ["O", 0.0489, 0.5114, 0.6474], ["O", 0.2032, 0.8031, 0.7629], ["Si", 0.9822, 0.2262, 0.9399], ["O", 0.9024, 0.0751, 0.9233], ["O", 0.1524, 0.8366, 0.9608], ["O", 0.2889, 0.005, 0.6965], ["O", 0.8349, 0.4168, 0.7905], ["O", 0.081, 0.1731, 0.7178], ["Y", 0.3974, 0.1629, 0.8849], ["O", 0.1155, 0.6023, 0.8803], ["O", 0.8767, 0.3515, 0.8587], ["O", 0.762, 0.0198, 0.7003], ["O", 0.3302, 0.6557, 0.9632], ["Si", 0.9542, 0.5221, 0.868], ["O", 0.2621, 0.625, 0.791], ["O", 0.5416, 0.3231, 0.9179], ["O", 0.9301, 0.6056, 0.839], ["O", 0.3612, 0.1918, 0.9651], ["Si", 0.4783, 0.7442, 0.8756], ["Si", 0.5548, 0.4223, 0.7194], ["O", 0.477, 0.5212, 0.6519], ["Si", 0.191, 0.6047, 0.6687], ["O", 0.3378, 0.1584, 0.6475], ["Si", 0.5038, 0.3329, 0.9516], ["Si", 0.2834, 0.7894, 0.7928], ["O", 0.0263, 0.1339, 0.7723], ["O", 0.6714, 0.6758, 0.9141], ["O", 0.3632, 0.3124, 0.8636], ["O", 0.7111, 0.8299, 0.9621], ["Y", 0.658, 0.9716, 0.9278], ["O", 0.4992, 0.4746, 0.9643], ["Si", 0.0411, 0.7745, 0.757], ["Si", 0.6342, 0.9145, 0.8384], ["O", 0.1265, 0.2961, 0.9626], ["Si", 0.3819, 0.1157, 0.7253], ["O", 0.757, 0.7614, 0.7656], ["Si", 0.7626, 0.4918, 0.6706], ["Si", 0.718, 0.2061, 0.8638], ["O", 0.3261, 0.707, 0.6472], ["Si", 0.696, 0.8614, 0.6845], ["Y", 0.7879, 0.6973, 0.8725], ["O", 0.4642, 0.0399, 0.7406], ["O", 0.9382, 0.8248, 0.9236], ["O", 0.5336, 0.7273, 0.6933], ["O", 0.5752, 0.8523, 0.7519], ["O", 0.985, 0.8603, 0.8465], ["O", 0.5018, 0.2574, 0.708], ["O", 0.4499, 0.9223, 0.7912], ["O", 0.0045, 0.9929, 0.6504], ["O", 0.2153, 0.0196, 0.9144], ["Si", 0.7797, 0.7437, 0.9411], ["O", 0.3196, 0.44, 0.8197], ["O", 0.2003, 0.8107, 0.8214], ["Y", 0.7285, 0.5327, 0.7913], ["O", 0.0008, 0.3984, 0.7291], ["O", 0.2883, 0.162, 0.7472], ["O", 0.8399, 0.1971, 0.9633], ["O", 0.4783, 0.0116, 0.6495], ["O", 0.6023, 0.4388, 0.7531], ["Y", 0.1907, 0.5938, 0.9256], ["O", 0.0109, 0.3631, 0.9194], ["O", 0.6629, 0.8335, 0.8682], ["O", 0.0369, 0.8923, 0.7358], ["O", 0.8302, 0.1837, 0.6476], ["O", 0.6046, 0.5445, 0.838], ["O", 0.8094, 0.6466, 0.9652], ["O", 0.6772, 0.5271, 0.6953], ["O", 0.4104, 0.5743, 0.8708], ["O", 0.4428, 0.7875, 0.9071], ["O", 0.9469, 0.6194, 0.7395], ["Si", 0.3379, 0.0185, 0.6612], ["O", 0.8555, 0.6473, 0.6511], ["Y", 0.0184, 0.8568, 0.6842], ["Y", 0.8016, 0.3738, 0.9285], ["Si", 0.0988, 0.9313, 0.9391], ["O", 0.8625, 0.4483, 0.6902], ["O", 0.9958, 0.515, 0.9622], ["O", 0.1228, 0.6592, 0.6958], ["O", 0.1434, 0.3088, 0.6482], ["Si", 0.4278, 0.5578, 0.6845], ["Si", 0.1653, 0.2154, 0.7499], ["O", 0.4251, 0.4549, 0.7113], ["O", 0.9693, 0.75, 0.7908], ["O", 0.731, 0.0855, 0.8425]]}, "structure_after_r2scan": {"lattice_angstrom": [[9.228, 5.328, 0.0], [-9.228, 5.328, 0.0], [0.0, 0.0, 44.759]], "sites_fractional": [["Si", 0.0081, 0.5004, 0.6108], ["Si", 0.1684, 0.8392, 0.6102], ["Si", 0.9999, 0.0029, 0.6143], ["Si", 0.1604, 0.3285, 0.6129], ["Si", 0.3331, 0.6752, 0.6111], ["Si", 0.3324, 0.1697, 0.6109], ["Si", 0.4924, 0.5049, 0.615], ["Si", 0.6717, 0.8404, 0.6126], ["Si", 0.4995, 0.0043, 0.6123], ["Si", 0.6654, 0.3371, 0.6116], ["Si", 0.8359, 0.6638, 0.613], ["Si", 0.8323, 0.1709, 0.6124], ["C", 0.1671, 0.6724, 0.597], ["C", 0.3344, 0.0033, 0.5968], ["C", 0.166, 0.1661, 0.598], ["C", 0.3292, 0.5033, 0.5993], ["C", 0.5032, 0.8384, 0.5988], ["C", 0.4984, 0.3398, 0.5992], ["C", 0.6672, 0.6671, 0.6008], ["C", 0.8357, 0.0042, 0.5984], ["C", 0.6638, 0.1696, 0.5985], ["C", 0.8371, 0.5003, 0.5985], ["C", 0.998, 0.8336, 0.5993], ["C", 0.9995, 0.3336, 0.5969], ["Si", 0.1665, 0.6674, 0.5554], ["Si", 0.3336, 0.0005, 0.5554], ["Si", 0.1659, 0.1662, 0.5562], ["Si", 0.3324, 0.5001, 0.5567], ["Si", 0.5009, 0.8346, 0.5562], ["Si", 0.4992, 0.3349, 0.5565], ["Si", 0.6667, 0.6663, 0.557], ["Si", 0.8344, 0.0011, 0.5564], ["Si", 0.6659, 0.1669, 0.5562], ["Si", 0.8343, 0.4998, 0.5561], ["Si", 0.9991, 0.8332, 0.5564], ["Si", 0.9998, 0.3329, 0.5557], ["C", 0.1667, 0.5, 0.5421], ["C", 0.3333, 0.8333, 0.5421], ["C", 0.1667, 1.0, 0.5421], ["C", 0.3333, 0.3333, 0.5421], ["C", 0.5, 0.6667, 0.5421], ["C", 0.5, 0.1667, 0.5421], ["C", 0.6667, 0.5, 0.5421], ["C", 0.8333, 0.8333, 0.5421], ["C", 0.6667, 1.0, 0.5421], ["C", 0.8333, 0.3333, 0.5421], ["C", 0.0, 0.6667, 0.5421], ["C", 0.0, 0.1667, 0.5421], ["Si", 0.1667, 0.5, 0.4998], ["Si", 0.3333, 0.8333, 0.4998], ["Si", 0.1667, 1.0, 0.4998], ["Si", 0.3333, 0.3333, 0.4998], ["Si", 0.5, 0.6667, 0.4998], ["Si", 0.5, 0.1667, 0.4998], ["Si", 0.6667, 0.5, 0.4998], ["Si", 0.8333, 0.8333, 0.4998], ["Si", 0.6667, 1.0, 0.4998], ["Si", 0.8333, 0.3333, 0.4998], ["Si", 0.0, 0.6667, 0.4998], ["Si", 0.0, 0.1667, 0.4998], ["C", 0.1667, 0.6667, 0.4857], ["C", 0.3333, 0.0, 0.4857], ["C", 0.1667, 0.1667, 0.4857], ["C", 0.3333, 0.5, 0.4857], ["C", 0.5, 0.8333, 0.4857], ["C", 0.5, 0.3333, 0.4857], ["C", 0.6667, 0.6667, 0.4857], ["C", 0.8333, 0.0, 0.4857], ["C", 0.6667, 0.1667, 0.4857], ["C", 0.8333, 0.5, 0.4857], ["C", 0.0, 0.8333, 0.4857], ["C", 0.0, 0.3333, 0.4857], ["Si", 0.1667, 0.6667, 0.4435], ["Si", 0.3333, 0.0, 0.4435], ["Si", 0.1667, 0.1667, 0.4435], ["Si", 0.3333, 0.5, 0.4435], ["Si", 0.5, 0.8333, 0.4435], ["Si", 0.5, 0.3333, 0.4435], ["Si", 0.6667, 0.6667, 0.4435], ["Si", 0.8333, 0.0, 0.4435], ["Si", 0.6667, 0.1667, 0.4435], ["Si", 0.8333, 0.5, 0.4435], ["Si", 0.0, 0.8333, 0.4435], ["Si", 0.0, 0.3333, 0.4435], ["C", 1.0, 0.5, 0.4296], ["C", 0.1667, 0.8333, 0.4296], ["C", 0.0, 0.0, 0.4296], ["C", 0.1667, 0.3333, 0.4296], ["C", 0.3333, 0.6667, 0.4296], ["C", 0.3333, 0.1667, 0.4296], ["C", 0.5, 0.5, 0.4296], ["C", 0.6667, 0.8333, 0.4296], ["C", 0.5, 1.0, 0.4296], ["C", 0.6667, 0.3333, 0.4296], ["C", 0.8333, 0.6667, 0.4296], ["C", 0.8333, 0.1667, 0.4296], ["Si", 1.0, 0.5, 0.3873], ["Si", 0.1667, 0.8333, 0.3873], ["Si", 0.0, 0.0, 0.3873], ["Si", 0.1667, 0.3333, 0.3873], ["Si", 0.3333, 0.6667, 0.3873], ["Si", 0.3333, 0.1667, 0.3873], ["Si", 0.5, 0.5, 0.3873], ["Si", 0.6667, 0.8333, 0.3873], ["Si", 0.5, 1.0, 0.3873], ["Si", 0.6667, 0.3333, 0.3873], ["Si", 0.8333, 0.6667, 0.3873], ["Si", 0.8333, 0.1667, 0.3873], ["C", 0.1667, 0.6667, 0.3732], ["C", 0.3333, 0.0, 0.3732], ["C", 0.1667, 0.1667, 0.3732], ["C", 0.3333, 0.5, 0.3732], ["C", 0.5, 0.8333, 0.3732], ["C", 0.5, 0.3333, 0.3732], ["C", 0.6667, 0.6667, 0.3732], ["C", 0.8333, 0.0, 0.3732], ["C", 0.6667, 0.1667, 0.3732], ["C", 0.8333, 0.5, 0.3732], ["C", 0.0, 0.8333, 0.3732], ["C", 0.0, 0.3333, 0.3732], ["H", 0.1667, 0.6667, 0.3493], ["H", 0.3333, 0.0, 0.3493], ["H", 0.1667, 0.1667, 0.3493], ["H", 0.3333, 0.5, 0.3493], ["H", 0.5, 0.8333, 0.3493], ["H", 0.5, 0.3333, 0.3493], ["H", 0.6667, 0.6667, 0.3493], ["H", 0.8333, 0.0, 0.3493], ["H", 0.6667, 0.1667, 0.3493], ["H", 0.8333, 0.5, 0.3493], ["H", 0.0, 0.8333, 0.3493], ["H", 0.0, 0.3333, 0.3493], ["Si", 0.9995, 0.5022, 0.9988], ["Si", 0.1641, 0.8297, 0.9982], ["Si", 0.009, 0.9989, 0.0002], ["Si", 0.1588, 0.3245, 0.999], ["Si", 0.3326, 0.6621, 0.9985], ["Si", 0.3357, 0.1664, 0.0014], ["Si", 0.4969, 0.4947, 0.001], ["Si", 0.6737, 0.8302, 0.9996], ["Si", 0.5048, 0.9966, 0.9976], ["Si", 0.6646, 0.3311, 0.004], ["Si", 0.8288, 0.6597, 0.0017], ["Si", 0.8336, 0.1713, 0.0004], ["C", 0.1675, 0.6669, 0.013], ["C", 0.3342, 0.9963, 0.0121], ["C", 0.1689, 0.1659, 0.0146], ["C", 0.3289, 0.4935, 0.0128], ["C", 0.5037, 0.8296, 0.0124], ["C", 0.4992, 0.3317, 0.0164], ["C", 0.6641, 0.6628, 0.0146], ["C", 0.8384, 0.0023, 0.0122], ["C", 0.6658, 0.164, 0.0145], ["C", 0.8333, 0.4975, 0.0149], ["C", 0.9981, 0.8282, 0.014], ["C", 1.0, 0.3351, 0.0139], ["Si", 0.1667, 0.6669, 0.0555], ["Si", 0.3335, 0.9986, 0.0554], ["Si", 0.1672, 0.167, 0.0564], ["Si", 0.3319, 0.4984, 0.0556], ["Si", 0.5007, 0.8325, 0.0553], ["Si", 0.4994, 0.3331, 0.0574], ["Si", 0.6655, 0.666, 0.0566], ["Si", 0.8343, 0.0006, 0.0556], ["Si", 0.6663, 0.1656, 0.0565], ["Si", 0.834, 0.4999, 0.0567], ["Si", 0.9999, 0.8323, 0.0562], ["Si", 0.0003, 0.3342, 0.056], ["C", 0.1667, 0.5, 0.0702], ["C", 0.3333, 0.8333, 0.0702], ["C", 0.1667, 1.0, 0.0702], ["C", 0.3333, 0.3333, 0.0702], ["C", 0.5, 0.6667, 0.0702], ["C", 0.5, 0.1667, 0.0702], ["C", 0.6667, 0.5, 0.0702], ["C", 0.8333, 0.8333, 0.0702], ["C", 0.6667, 1.0, 0.0702], ["C", 0.8333, 0.3333, 0.0702], ["C", 0.0, 0.6667, 0.0702], ["C", 0.0, 0.1667, 0.0702], ["Si", 0.1667, 0.5, 0.1125], ["Si", 0.3333, 0.8333, 0.1125], ["Si", 0.1667, 1.0, 0.1125], ["Si", 0.3333, 0.3333, 0.1125], ["Si", 0.5, 0.6667, 0.1125], ["Si", 0.5, 0.1667, 0.1125], ["Si", 0.6667, 0.5, 0.1125], ["Si", 0.8333, 0.8333, 0.1125], ["Si", 0.6667, 1.0, 0.1125], ["Si", 0.8333, 0.3333, 0.1125], ["Si", 0.0, 0.6667, 0.1125], ["Si", 0.0, 0.1667, 0.1125], ["C", 0.1667, 0.6667, 0.1266], ["C", 0.3333, 0.0, 0.1266], ["C", 0.1667, 0.1667, 0.1266], ["C", 0.3333, 0.5, 0.1266], ["C", 0.5, 0.8333, 0.1266], ["C", 0.5, 0.3333, 0.1266], ["C", 0.6667, 0.6667, 0.1266], ["C", 0.8333, 0.0, 0.1266], ["C", 0.6667, 0.1667, 0.1266], ["C", 0.8333, 0.5, 0.1266], ["C", 0.0, 0.8333, 0.1266], ["C", 0.0, 0.3333, 0.1266], ["Si", 0.1667, 0.6667, 0.1688], ["Si", 0.3333, 0.0, 0.1688], ["Si", 0.1667, 0.1667, 0.1688], ["Si", 0.3333, 0.5, 0.1688], ["Si", 0.5, 0.8333, 0.1688], ["Si", 0.5, 0.3333, 0.1688], ["Si", 0.6667, 0.6667, 0.1688], ["Si", 0.8333, 0.0, 0.1688], ["Si", 0.6667, 0.1667, 0.1688], ["Si", 0.8333, 0.5, 0.1688], ["Si", 0.0, 0.8333, 0.1688], ["Si", 0.0, 0.3333, 0.1688], ["C", 1.0, 0.5, 0.1827], ["C", 0.1667, 0.8333, 0.1827], ["C", 0.0, 0.0, 0.1827], ["C", 0.1667, 0.3333, 0.1827], ["C", 0.3333, 0.6667, 0.1827], ["C", 0.3333, 0.1667, 0.1827], ["C", 0.5, 0.5, 0.1827], ["C", 0.6667, 0.8333, 0.1827], ["C", 0.5, 1.0, 0.1827], ["C", 0.6667, 0.3333, 0.1827], ["C", 0.8333, 0.6667, 0.1827], ["C", 0.8333, 0.1667, 0.1827], ["Si", 1.0, 0.5, 0.225], ["Si", 0.1667, 0.8333, 0.225], ["Si", 0.0, 0.0, 0.225], ["Si", 0.1667, 0.3333, 0.225], ["Si", 0.3333, 0.6667, 0.225], ["Si", 0.3333, 0.1667, 0.225], ["Si", 0.5, 0.5, 0.225], ["Si", 0.6667, 0.8333, 0.225], ["Si", 0.5, 1.0, 0.225], ["Si", 0.6667, 0.3333, 0.225], ["Si", 0.8333, 0.6667, 0.225], ["Si", 0.8333, 0.1667, 0.225], ["C", 0.1667, 0.6667, 0.2391], ["C", 0.3333, 0.0, 0.2391], ["C", 0.1667, 0.1667, 0.2391], ["C", 0.3333, 0.5, 0.2391], ["C", 0.5, 0.8333, 0.2391], ["C", 0.5, 0.3333, 0.2391], ["C", 0.6667, 0.6667, 0.2391], ["C", 0.8333, 0.0, 0.2391], ["C", 0.6667, 0.1667, 0.2391], ["C", 0.8333, 0.5, 0.2391], ["C", 0.0, 0.8333, 0.2391], ["C", 0.0, 0.3333, 0.2391], ["H", 0.1667, 0.6667, 0.263], ["H", 0.3333, 0.0, 0.263], ["H", 0.1667, 0.1667, 0.263], ["H", 0.3333, 0.5, 0.263], ["H", 0.5, 0.8333, 0.263], ["H", 0.5, 0.3333, 0.263], ["H", 0.6667, 0.6667, 0.263], ["H", 0.8333, 0.0, 0.263], ["H", 0.6667, 0.1667, 0.263], ["H", 0.8333, 0.5, 0.263], ["H", 0.0, 0.8333, 0.263], ["H", 0.0, 0.3333, 0.263], ["O", 0.253, 0.5117, 0.6865], ["Si", 0.0224, 0.757, 0.8256], ["O", 0.8419, 0.5237, 0.8937], ["O", 0.6462, 0.3329, 0.9671], ["O", 0.6548, 0.8417, 0.808], ["O", 0.6788, 0.852, 0.6484], ["Si", 0.6097, 0.7531, 0.7764], ["O", 0.5689, 0.1979, 0.8545], ["O", 0.4524, 0.82, 0.847], ["O", 0.5317, 0.9997, 0.9621], ["Si", 0.3114, 0.4955, 0.7876], ["O", 0.187, 0.8645, 0.6481], ["O", 0.6658, 0.3581, 0.6479], ["Si", 0.4235, 0.452, 0.8473], ["O", 0.2232, 0.369, 0.763], ["O", 0.0461, 0.0021, 0.9648], ["O", 0.7133, 0.1034, 0.7676], ["O", 0.6915, 0.1538, 0.9], ["O", 0.8085, 0.8116, 0.697], ["Si", 0.5494, 0.9805, 0.7623], ["Y", 0.9776, 0.2271, 0.6821], ["O", 0.4782, 0.5914, 0.7784], ["Y", 0.8584, 0.9521, 0.7398], ["Y", 0.9169, 0.292, 0.7748], ["Si", 0.9798, 0.5168, 0.7154], ["O", 0.0463, 0.5089, 0.6472], ["O", 0.1936, 0.7878, 0.7627], ["Si", 0.9785, 0.2218, 0.94], ["O", 0.8978, 0.0701, 0.9235], ["O", 0.1485, 0.8281, 0.9608], ["O", 0.2858, 0.997, 0.6965], ["O", 0.8297, 0.4066, 0.7904], ["O", 0.0758, 0.1548, 0.7172], ["Y", 0.394, 0.1543, 0.8852], ["O", 0.1101, 0.5934, 0.8801], ["O", 0.869, 0.3393, 0.8594], ["O", 0.7553, 0.0087, 0.7007], ["O", 0.3241, 0.6505, 0.9629], ["Si", 0.9479, 0.5106, 0.8684], ["O", 0.2464, 0.6065, 0.7911], ["O", 0.5367, 0.3189, 0.9177], ["O", 0.9215, 0.5912, 0.8392], ["O", 0.3579, 0.1897, 0.9649], ["Si", 0.4702, 0.7318, 0.8758], ["Si", 0.5483, 0.4118, 0.7196], ["O", 0.4739, 0.5144, 0.6517], ["Si", 0.1874, 0.5979, 0.6688], ["O", 0.3343, 0.153, 0.6477], ["Si", 0.5004, 0.3301, 0.9515], ["Si", 0.2714, 0.7724, 0.7928], ["O", 0.0157, 0.1177, 0.7716], ["O", 0.6686, 0.6723, 0.9143], ["O", 0.3564, 0.2997, 0.8632], ["O", 0.7089, 0.8267, 0.9622], ["Y", 0.6518, 0.9627, 0.9282], ["O", 0.4988, 0.4727, 0.9643], ["Si", 0.0312, 0.7578, 0.757], ["Si", 0.626, 0.901, 0.8384], ["O", 0.1219, 0.2903, 0.9627], ["Si", 0.3767, 0.1047, 0.7257], ["O", 0.7471, 0.7449, 0.7658], ["Si", 0.758, 0.488, 0.6706], ["Si", 0.71, 0.1934, 0.8638], ["O", 0.3226, 0.7009, 0.6474], ["Si", 0.6892, 0.8519, 0.6842], ["Y", 0.7789, 0.6843, 0.8725], ["O", 0.4569, 0.0267, 0.7409], ["O", 0.9356, 0.8197, 0.9236], ["O", 0.5282, 0.7174, 0.6934], ["O", 0.5745, 0.845, 0.7517], ["O", 0.9723, 0.8446, 0.8461], ["O", 0.4971, 0.2468, 0.7087], ["O", 0.4387, 0.9031, 0.791], ["O", 1.0, 0.9928, 0.6506], ["O", 0.2133, 0.0081, 0.9145], ["Si", 0.7776, 0.7406, 0.9412], ["O", 0.3137, 0.4273, 0.8193], ["O", 0.1898, 0.7962, 0.8212], ["Y", 0.7188, 0.5183, 0.7917], ["O", 0.9923, 0.3831, 0.7278], ["O", 0.2808, 0.1476, 0.7477], ["O", 0.8365, 0.1939, 0.9632], ["O", 0.4756, 0.0075, 0.6494], ["O", 0.5922, 0.4264, 0.7535], ["Y", 0.1773, 0.5963, 0.9271], ["O", 0.0049, 0.3586, 0.9197], ["O", 0.6548, 0.8204, 0.8681], ["O", 0.0263, 0.8745, 0.7355], ["O", 0.827, 0.1792, 0.6476], ["O", 0.5972, 0.5319, 0.8376], ["O", 0.807, 0.6442, 0.9653], ["O", 0.6717, 0.5183, 0.6959], ["O", 0.4052, 0.5626, 0.8706], ["O", 0.4371, 0.779, 0.907], ["O", 0.9388, 0.6016, 0.74], ["Si", 0.3354, 0.0135, 0.6613], ["O", 0.8504, 0.6439, 0.6511], ["Y", 0.0158, 0.8545, 0.6838], ["Y", 0.7947, 0.3624, 0.9291], ["Si", 0.0958, 0.9239, 0.9393], ["O", 0.8581, 0.4436, 0.6896], ["O", 0.989, 0.5101, 0.9625], ["O", 0.1187, 0.6498, 0.6962], ["O", 0.1419, 0.3066, 0.648], ["Si", 0.4229, 0.5484, 0.6843], ["Si", 0.1562, 0.1992, 0.7498], ["O", 0.4186, 0.4433, 0.7109], ["O", 0.9594, 0.7342, 0.7907], ["O", 0.7225, 0.072, 0.8428]]}, "definitions": "The barrier for holes is the channel's valence edge less the insulator's, and that for electrons is the insulator's conduction edge less the channel's. By our own rule, the glass's valence edge passes over one filled level for every 20 anions, which in oxides usually puts it 0.2 to 0.7 eV under the highest, and with nitrogen can put it further. Its conduction edge passes over up to as many empty levels that are spread over fewer than ten atoms.", "run_times": ["r²SCAN and HSE06 on the channel's crystal (8 atoms): 8 s on 16 vCPUs (Intel Xeon).", "melt, quench and vibrations of the glass with PET-MAD, 6 runs (114 atoms): 1,018 to 1,078 s each on 4 vCPUs (Intel Xeon).", "r²SCAN relaxation of the glass in the DFT code, 6 runs (114 atoms): 362 to 572 s each on 16 vCPUs (AMD EPYC, Intel Xeon).", "levels of the glass in the DFT code, once with HSE06 and twice with dielectric-dependent PBE0, 6 runs (114 atoms): 192 to 746 s each on 16 vCPUs (AMD EPYC, Intel Xeon).", "melt and quench of the insulator on the channel with PET-MAD, 10 runs (277 atoms): 970 to 1,846 s each on 16 vCPUs (AMD EPYC, Intel Xeon).", "r²SCAN relaxation of the stack in the DFT code, 10 runs (373 atoms): 137 to 242 s each on 16 vCPUs (AMD EPYC, Intel Xeon)."]}